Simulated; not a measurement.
{"formula": "Sc5FeZn4", "space_group": "P4/mmm", "property": "plasma frequency and Fermi velocity", "method": {"name": "r²SCAN", "program": "The DFT code and BoltzTraP2 26.3.1", "known_error": "In our tests on 28 metals, its plasma frequencies missed the measured ones by 13% in the median and were mostly too high, most of all in the magnets Fe and FeSn, at 1.7 and 2.6 times the measured."}, "notes": ["BoltzTraP2 interpolated the bands from 1050 irreducible k-points. The sums over the Fermi surface are at 300 K, without spin–orbit coupling. The plasma frequency is Drude's, unscreened. All electrons are taken to have one mean free path λ, which isn't calculated. Correlations that make electrons heavier are left out.", "These are the figures of the magnetic order that is given, and can change much with that order.", "The remaining notes are on the crystal's structure and ground state.", "r²SCAN puts the magnetic metals Cr, Fe and Co too low in energy beside many of their compounds, so one that has been made can seem unstable, most of all where that element is among its competing phases.", "r²SCAN can give a metal moments that are too large, or that the real one lacks, and can choose the wrong order."], "structure": {"cell": {"a": 3.3, "c": 16.634}, "sites": [["Sc", "1a", 0, 0, 0], ["Sc", "2g", 0, 0, 0.202], ["Sc", "2g", 0, 0, 0.4075], ["Fe", "1d", 0.5, 0.5, 0.5], ["Zn", "2h", 0.5, 0.5, 0.1007], ["Zn", "2h", 0.5, 0.5, 0.3041]], "relaxed_in": "r²SCAN", "starting_structure": "a calculated one from the Alexandria database"}, "values": {"plasma_frequency_eV": 3.61, "rms_fermi_velocity_1e5_m_per_s": 3.3, "resistivity_times_mean_free_path_1e-16_ohm_m2": 13.7, "lowest_plasma_frequency_eV": 1.75, "highest_plasma_frequency_eV": 4.25, "resistivity_times_mean_free_path_along_best_axis_1e-16_ohm_m2": 10.3, "resistivity_times_mean_free_path_along_worst_axis_1e-16_ohm_m2": 39.7}, "ground_state": {"method": "r²SCAN", "program": "dft", "energy_above_hull_meV_per_atom": 41, "magnetic_order": "antiferromagnetic"}, "notes_on_the_results": {"notes": ["The plasma frequency is 4.25 eV in the ab plane and 1.75 along c, with a root mean square of 3.61. On their own k-mesh, these sums have 0.83 states per eV and atom at the Fermi level.", "The resistivity times λ is 10.3 × 10⁻¹⁶ Ω m² in the ab plane and 39.7 along c, with a harmonic mean of 13.7."]}, "run_times": {"this_property": ["r²SCAN single point with band energies, 10 runs (20 atoms, 242 k-points, spin-polarised): from 55 s (bands at 36 k-points) to 4.4 min (bands at 525 k-points) on 16 vCPUs (Intel Xeon), summing to 24 min.", "BoltzTraP2, band interpolation and Boltzmann transport, 5 runs (20 atoms, 34 bands): from 4 s (36 irreducible k-points) to 15 s (1,050 irreducible k-points) on 4 vCPUs (Intel Xeon), summing to 39 s.", "Together these used 6.5 vCPU-hours."]}}